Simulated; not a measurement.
{"formula": "Sc4MnRh5", "space_group": "P4/mmm", "property": "magnetic moments under pressure", "method": {"name": "r²SCAN, from cells of slightly less and more volume with the shape and atoms relaxed, at 0 K", "program": "dft", "known_error": "In our tests of r²SCAN on three strongly magnetic metals, the net moment's fall with pressure was within 12% of the measured one in two of them, but three times too small in YFe₂, and in 29 crystals whose d ln m/d ln V was 1 or more, another meta-GGA found no magnetic order in half, and typically differed by a factor of two in the rest."}, "notes": ["The remaining notes are on the crystal's structure and ground state.", "r²SCAN can give a metal moments that are too large, or that the real one lacks, and can choose the wrong order."], "values": {"log_moment_slope_with_log_volume": 0.3, "hydrostatic_bulk_modulus_GPa": 153}, "structure": {"cell": {"a": 3.189, "c": 15.769}, "sites": [["Sc", "2g", 0, 0, 0.1915], ["Sc", "2g", 0, 0, 0.3972], ["Mn", "1a", 0, 0, 0], ["Rh", "1d", 0.5, 0.5, 0.5], ["Rh", "2h", 0.5, 0.5, 0.0944], ["Rh", "2h", 0.5, 0.5, 0.2964]], "relaxed_in": "r²SCAN", "starting_structure": "a calculated one from the Alexandria database"}, "ground_state": {"method": "r²SCAN", "program": "dft", "energy_above_hull_meV_per_atom": 20, "magnetic_order": "ferromagnetic"}, "notes_on_the_results": {"notes": ["With 2% less and more volume (steps of 0.02 in ln V), and the shape and atoms relaxed, in the same magnetic order, the pressure changes by +3.20 and −2.93 GPa, which is a bulk modulus of 153 GPa. Each 1% of volume changes a by 0.33% and c by 0.34%.", "The integral of the spin density's size, which is 0.53 μB per atom, changes by −0.60% when squeezed and by +0.58% when stretched, so d ln m/d ln V is 0.30. The net moment changes by −0.013 and +0.014 μB per formula unit."]}, "run_times": {"this_property": ["r²SCAN relaxation in a fixed cell, 5 runs (10 atoms, 576 k-points, spin-polarised): from 19 s to 25 s (both of those: 2 steps) on 16 vCPUs (AMD EPYC), summing to 1.8 min."]}}